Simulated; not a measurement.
{"film": "amorphous LaAlO₃", "guest": "Cr", "charge": "+2", "method": "Plane-wave PAW DFT in our DFT code, at Γ, in fixed periodic cells with one added atom of the guest. Many starts were proposed by a learned potential, and r²SCAN found every structure here, with a cutoff of 330 eV, coarse grids and a held total spin. Energies are single points at those structures, with a free spin and the program's search for lower electronic states, in r²SCAN, r²SCAN+rVV10 and PBEsol at 570 eV, and in HSE06 and DD-PBE0 at 510 eV. (The cutoffs are smooth, and the program's warnings quote their upper ends, 10% higher.) Another method may prefer another site, spin or path than r²SCAN's. DD-PBE0 is PBE0 with 1/ε∞ of exact exchange, here 0.29. A full shell with a wide gap was tested for a magnetic state only in r²SCAN. There is no spin–orbit coupling, and no thermal or zero-point term. A cell's highest filled and lowest empty Kohn–Sham levels are given where they lie at the guest, shifted for its images, which can put them outside the gap.", "cells": "The film is modelled by 6 periodic cells, with no surface, which were chosen from 8 for a low energy and a wide gap. First the learned potential PET-MAD-S 1.6 quenched them from the melt at a median rate of about 60 K/ps, with springs to keep hot anions from pairing. r²SCAN, in an earlier build of our DFT code, then aged each by keeping whichever of over 100 local disturbances lowered it, and r²SCAN+rVV10 relaxed it to zero stress. This record uses 2 of them.", "check_against_measurements": "This film and charge haven't been checked. In the method's main check, which it missed, singly charged ions' barriers in SiO₂ and As₂Se₃ were about a quarter too low. Six looser comparisons were from 56% too low to 31% too high, and four disputed or doubtful measurements were missed by factors of 2 to 9.", "known_errors": "Cells' barriers scatter by a median 21% of their mean. A missed chain leaves a barrier too high, and a missed site too low. Searched twice as hard from another seed, 11 barriers under 2.8 eV moved by a mean of 7% (37% at worst). Higher ones are usually too high: 11 moved by a mean of 12% (39% at worst), mostly downwards. The RPA, at r²SCAN's structures, differed from 113 full shells' barriers by a mean of 4%, and VASP's r²SCAN from 14 barriers by 1%. In cells four times as large, 9 barriers at charge +1 moved by a mean of 1.4%, and 3 other saddles weren't found again. Real films have rarer and deeper traps, and other defects, than a few small cells do.", "film_alone": {"atoms_in_a_cell": {"Al": 21, "La": 21, "O": 63}, "density_g_per_cm3": 4.99, "r²SCAN_permittivity_at_Γ_as_a_median_of_three_cells": {"static": 16.14, "optical": 3.48}, "gap_at_Γ_eV": {"r²SCAN": 4.15, "r²SCAN+rVV10": 4.06, "PBEsol": 3.61, "HSE06": 5.2, "DD-PBE0": 6.3}}, "definitions": "A cell's barrier is the highest top on the lowest chain of hops found that takes the guest from its lowest site to a site at least 10 Å away, and counts from the lowest site. The search, in r²SCAN, pulled the guest from the low sites in many directions, ran elastic bands between some of them, converged the saddles that mattered, and relaxed to both sides of each. The other methods were run only at the first site and r²SCAN's one or two highest tops, so they can miss their own highest. It's that atom's own barrier, with no field and no other defect. The charge is the whole cell's, and the barrier has no correction for its images. The film's strain energy is that of its atoms as they stand, with the guest taken away, over the untouched film. Its lasting change compares the last site with the first, each emptied and relaxed. Two of the film's atoms count as bonded up to 0.33 Å over their covalent radii's sum, unless both are Si, Ge, B or P and they share two or more N, O or C neighbours. A bond is listed as broken or made only if their distance also changes by over 0.5 Å, and a metal's contacts with metals, Si or Ge aren't listed.", "this_charge's_mean_energy_over_the_stablest_at_mid-gap_eV": {"r²SCAN": 0.0, "HSE06": 0.0}, "mean_barrier_eV": {"r²SCAN": 3.47, "r²SCAN+rVV10": 3.5, "PBEsol": 3.08, "HSE06": 3.3, "DD-PBE0": 3.35}, "methods_spread_percent_of_r²SCAN's": 12, "methods_agree_on_the_cells'_order": true, "rates": {"about": "log₁₀ of the rate a second of such a move, from each method's mean barrier, with an assumed prefactor of 10¹³ a second, no field, and the film and the charge unchanged. An error of 0.2 eV is 1.5 powers of ten at 400 °C.", "100 °C": {"r²SCAN": -33.9, "r²SCAN+rVV10": -34.3, "PBEsol": -28.6, "HSE06": -31.6, "DD-PBE0": -32.2, "r²SCAN's_slowest_and_fastest_cells": [-37.2, -30.5]}, "400 °C": {"r²SCAN": -13.0, "r²SCAN+rVV10": -13.2, "PBEsol": -10.1, "HSE06": -11.7, "DD-PBE0": -12.1, "r²SCAN's_slowest_and_fastest_cells": [-14.8, -11.1]}}, "by_cell": {"cell 1": {"search": "6 paths that a learned potential proposed, 289 pulls and 15 bands met 162 sites and 38 converged saddles, in 14,047 force calls, of which the last 4,895 gained little or nothing.", "barrier_eV": {"r²SCAN": 3.22, "r²SCAN+rVV10": 3.25, "PBEsol": 2.78, "HSE06": 3.03, "DD-PBE0": 3.07}, "r²SCAN": {"lowest_site": {"film's_bonds_changed": {"broken": {"Al–O": 1, "La–O": 9}, "made": {"La–O": 12}}, "neighbours_Å": "O 2.00, O 2.01, O 2.06, O 2.14, O 2.28", "guest's_Bader_charge_e": 1.42, "cell's_moment_μB": 4.0, "guest's_Hirshfeld_moment_μB": 3.47, "highest_filled_level": {"over_the_film's_valence_edge_eV": 1.59, "share_on_the_guest": 0.73}, "film's_strain_energy_eV": 3.88, "atoms_within_3.6_Å_of_the_guest_xyz": "O 0.55 -0.78 1.75; O 0.02 -1.69 -1.10; O -0.30 1.76 1.04; O -0.28 0.97 -1.89; O -2.27 -0.19 -0.08; La -1.73 2.62 -0.53; La -1.96 -0.69 -2.52; Al 2.18 -1.35 2.04; Al 1.10 1.84 -2.56; La -1.54 -1.55 2.55; Al -0.85 -3.17 -0.73; La 1.85 2.37 1.61; O 1.68 2.81 -1.18"}, "highest_top": {"distance_from_the_lowest_site_Å": 4.3, "film's_bonds_changed_since_then": {"broken": {"La–O": 14}, "made": {"Al–O": 1, "La–O": 12}}, "neighbours_Å": "O 1.89, O 1.96, O 2.23, Al 2.41, O 2.41, O 2.54, La 2.87", "guest's_Bader_charge_e": 1.34, "cell's_moment_μB": 4.0, "guest's_Hirshfeld_moment_μB": 3.45, "highest_filled_level": {"over_the_film's_valence_edge_eV": 1.14, "share_on_the_guest": 0.7}, "lowest_empty_level": {"over_the_film's_valence_edge_eV": 3.09, "share_on_the_guest": 0.6}, "film's_strain_energy_eV": 4.04, "atoms_within_3.6_Å_of_the_guest_xyz": "O -0.53 -0.82 -1.61; O -0.24 1.20 1.54; O 1.94 0.21 -1.08; Al -1.50 -0.06 1.89; O -2.39 0.03 0.37; O -0.75 -1.64 1.79; Al 1.16 -1.13 -2.02; O 2.23 -0.82 1.25; La 0.90 2.68 -0.50; O 1.59 -2.59 -1.22; O -1.00 2.56 -1.83; Al 3.28 0.34 0.29; La 1.13 -2.95 1.26; La -2.34 0.79 -2.37; La -2.27 -2.48 -0.87; O 2.90 2.05 0.58"}, "hops": [{"top_eV": 2.52, "top_is": "the highest point of a pull or a band, as no saddle converged", "neighbours_at_the_top_Å": "O 1.93, O 1.97, O 1.99, O 2.05", "next_site_eV": 1.36, "neighbours_there_Å": "O 1.99, O 2.01, O 2.03, O 2.20, O 2.21", "guest_moves_Å": 3.3, "film's_largest_move_Å": 2.8, "lesser_sites_passed": 1}, {"top_eV": 2.18, "neighbours_at_the_top_Å": "O 2.01, O 2.02, O 2.02, O 2.28", "next_site_eV": 1.49, "neighbours_there_Å": "O 1.94, O 1.98, O 2.05, O 2.10, O 2.54", "guest_moves_Å": 2.1, "film's_largest_move_Å": 1.0, "lesser_sites_passed": 1}, {"top_eV": 3.22, "neighbours_at_the_top_Å": "O 1.89, O 1.96, O 2.23, Al 2.41, O 2.41, O 2.54, La 2.87", "next_site_eV": 1.22, "neighbours_there_Å": "O 2.00, O 2.00, O 2.03, O 2.04, La 2.83", "guest_moves_Å": 4.0, "film's_largest_move_Å": 0.8, "lesser_sites_passed": 2}, {"top_eV": 3.13, "neighbours_at_the_top_Å": "O 1.87, O 1.94, O 2.00, O 2.57", "next_site_eV": 2.57, "neighbours_there_Å": "O 2.00, O 2.04, O 2.12, O 2.18, O 2.27", "guest_moves_Å": 4.0, "film's_largest_move_Å": 1.4, "lesser_sites_passed": 3}, {"top_eV": 3.13, "neighbours_at_the_top_Å": "O 1.94, O 2.02, O 2.09, O 2.44, La 2.98", "next_site_eV": 2.0, "neighbours_there_Å": "O 1.99, O 2.02, O 2.06, O 2.09, O 2.62", "guest_moves_Å": 1.6, "film's_largest_move_Å": 1.0, "lesser_sites_passed": 1}, {"top_eV": 2.91, "neighbours_at_the_top_Å": "O 2.05, O 2.08, O 2.10, O 2.25", "next_site_eV": 2.61, "neighbours_there_Å": "O 2.04, O 2.05, O 2.06, O 2.07", "guest_moves_Å": 3.1, "film's_largest_move_Å": 1.3, "lesser_sites_passed": 2}], "film's_bonds_changed_at_the_end": {"broken": {"Al–O": 1, "La–O": 15}, "made": {"Al–O": 2, "La–O": 12}}, "lasting_change_in_the_film_eV": -0.26}}, "cell 2": {"search": "11 paths that a learned potential proposed, 164 pulls and 9 bands met 144 sites and 50 converged saddles, in 10,733 force calls, of which the last 4,857 gained little or nothing.", "barrier_eV": {"r²SCAN+rVV10": 3.74, "PBEsol": 3.38, "HSE06": 3.57, "DD-PBE0": 3.63}, "r²SCAN": {"lowest_site": {"film's_bonds_changed": {"broken": {"Al–O": 2, "La–O": 9}, "made": {"Al–O": 3, "La–O": 12}}, "neighbours_Å": "O 1.94, O 1.96, O 1.98, O 2.06", "guest's_Bader_charge_e": 1.37, "cell's_moment_μB": 4.0, "guest's_Hirshfeld_moment_μB": 3.49, "highest_filled_level": {"over_the_film's_valence_edge_eV": 1.16, "share_on_the_guest": 0.75}, "film's_strain_energy_eV": 3.19, "atoms_within_3.6_Å_of_the_guest_xyz": "O -0.81 1.43 1.03; O -0.93 -1.37 1.03; O 0.97 1.16 -1.28; O 0.80 -1.53 -1.12; Al 1.77 -0.31 -1.90; Al 0.22 -2.34 1.92; La -1.38 -2.67 -1.16; O -3.16 -0.30 -0.72; La -2.16 0.04 2.61; La -2.29 2.69 -0.20"}, "highest_top": {"distance_from_the_lowest_site_Å": 1.2, "film's_bonds_changed_since_then": {"broken": {"Al–O": 3, "La–O": 11}, "made": {"Al–O": 1, "La–O": 8}}, "neighbours_Å": "O 1.93, O 1.98, O 2.00, O 2.15", "guest's_Bader_charge_e": 1.37, "cell's_moment_μB": 4.0, "guest's_Hirshfeld_moment_μB": 3.46, "highest_filled_level": {"over_the_film's_valence_edge_eV": 1.0, "share_on_the_guest": 0.73}, "lowest_empty_level": {"over_the_film's_valence_edge_eV": 3.58, "share_on_the_guest": 0.52}, "film's_strain_energy_eV": 5.56, "atoms_within_3.6_Å_of_the_guest_xyz": "O -1.22 1.47 -0.24; O 1.21 1.15 -1.06; O -1.44 -1.38 0.03; O 0.99 -1.51 1.15; Al 0.15 1.02 -2.43; Al -0.47 -2.50 0.94; O -0.63 1.11 2.63; O -1.14 0.01 -2.84; La 0.16 3.12 0.84; Al 2.65 -1.77 0.56; La -2.83 -0.05 1.58; O 2.53 -1.83 -1.18; La 1.64 0.22 3.03"}, "hops": [{"neighbours_at_the_top_Å": "O 1.93, O 1.98, O 2.00, O 2.15", "next_site_eV": 0.34, "neighbours_there_Å": "O 1.89, O 1.97, O 2.02, O 2.05", "guest_moves_Å": 2.5, "film's_largest_move_Å": 2.8, "lesser_sites_passed": 4}, {"top_eV": 2.36, "neighbours_at_the_top_Å": "O 1.92, O 1.93, O 2.00, O 2.06, La 2.84", "next_site_eV": 0.59, "neighbours_there_Å": "O 2.00, O 2.02, O 2.05, O 2.07, O 2.31", "guest_moves_Å": 4.3, "film's_largest_move_Å": 1.1, "lesser_sites_passed": 7}, {"top_eV": 3.23, "neighbours_at_the_top_Å": "O 1.99, O 1.99, O 2.13, O 2.24, O 2.64", "next_site_eV": 1.31, "neighbours_there_Å": "O 1.98, O 2.02, O 2.05, O 2.16, O 2.45", "guest_moves_Å": 3.7, "film's_largest_move_Å": 1.7, "lesser_sites_passed": 7}, {"top_eV": 2.96, "neighbours_at_the_top_Å": "O 1.90, O 2.06, O 2.09, O 2.45, Al 2.48, O 2.50, O 2.61", "next_site_eV": 1.73, "neighbours_there_Å": "O 1.97, O 2.02, O 2.03, O 2.04, O 2.29, La 2.89", "guest_moves_Å": 3.2, "film's_largest_move_Å": 0.7, "lesser_sites_passed": 3}, {"top_eV": 3.03, "neighbours_at_the_top_Å": "O 1.90, O 1.95, O 2.02, O 2.45", "next_site_eV": 0.34, "neighbours_there_Å": "O 1.89, O 1.97, O 2.02, O 2.05", "guest_moves_Å": 2.7, "film's_largest_move_Å": 1.7, "lesser_sites_passed": 2}, {"top_eV": 1.11, "neighbours_at_the_top_Å": "O 1.89, O 1.96, O 2.06, O 2.47, O 2.61", "next_site_eV": 0.7, "neighbours_there_Å": "O 1.92, O 1.95, O 2.02, O 2.12", "guest_moves_Å": 2.0, "film's_largest_move_Å": 0.7, "lesser_sites_passed": 2}], "film's_bonds_changed_at_the_end": {"broken": {"Al–O": 3, "La–O": 6}, "made": {"Al–O": 2, "La–O": 6}}, "lasting_change_in_the_film_eV": -0.53}}}, "run_times": ["further relaxations at one charge, in r²SCAN at the searches' cutoff, in our DFT code, 2 runs (106 atoms): 136 to 146 s each on one H100.", "a stretch of the search for hops, in r²SCAN at the searches' cutoff, in our DFT code, 5 runs (106 atoms): 674 to 1,137 s each on one H100.", "searches for saddles and their ends with a learned potential, and not DFT, 4 runs (106 atoms): 174 to 414 s each on one shared H100.", "saddles from proposed paths, in r²SCAN at the searches' cutoff, in our DFT code, 2 runs (106 atoms): 244 to 618 s each on one H100.", "bands that could complete a lower chain, in r²SCAN at the searches' cutoff, in our DFT code, 2 runs (106 atoms): 61 to 71 s each on one H100.", "single points in r²SCAN, with the search for lower states, in our DFT code, 8 runs (105 to 106 atoms): 132 to 1,112 s each on 8 vCPUs (AMD EPYC 9755).", "single points in r²SCAN, then r²SCAN+rVV10, then PBEsol, with the search for lower states, in our DFT code, 5 runs (106 atoms): 243 to 329 s each on 8 vCPUs (AMD EPYC 9755).", "single points in HSE06, then DD-PBE0, with the search for lower states, in our DFT code, 5 runs (106 atoms): 31 to 54 s each on one H100.", "relaxations of the film with the guest taken out, in r²SCAN at the searches' cutoff, in our DFT code, 2 runs (105 atoms): 393 to 443 s each on 4 vCPUs (AMD EPYC 9755)."]}